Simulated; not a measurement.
{"formula": "AgGaS2", "space_group": "I-42d", "property": "thermal expansion", "method": {"name": "the quasi-harmonic approximation to first order (Grüneisen's relation), by finite displacements in r²SCAN", "program": "The DFT code for the forces and stresses, with our own scripts for the phonons and their sums", "known_error": "In our test of r²SCAN on 31 insulators without moments, mostly simple and all bonded in three dimensions, the mean coefficient near 300 K was typically 9% from the measured one, and nine in ten were within 20%, while the seven whose axes were compared, all uniaxial, were typically 1 × 10⁻⁶/K off along an axis and 4 at worst, which a crystal that expands more may exceed."}, "notes": ["The phonons are frozen waves at 3 special wavevectors, in supercells of up to 32 atoms, with the crystal pulled and pushed by up to 0.8%.", "The modes and the stiffness are kept as at 0 K, so above 300 K a real crystal's coefficient usually rises further than these do.", "The full quasi-harmonic approximation, which lets the crystal soften as it swells and here, as a simplification, takes each frequency as a straight line in the strain, tends to overshoot in insulators.", "The listed modes are at the volume of 0 K, and their Grüneisen parameters are for pressure from all sides. A single mode's is less sure than a group's, above all at a low frequency.", "Left out are defects, melting and other changes of phase, and any anharmonicity beyond the modes' shift with strain.", "A mean coefficient is over the directions, and at one temperature unless a range is named. The bulk moduli are Reuss's bound. Those at 0 and 300 K are the static lattice's at those temperatures' volumes, so they have only the softening that comes from swelling. The modes are grouped by frequency, and their Grüneisen parameters are weighted by heat capacity. Those, the thermal pressures and any compliances are at the volume of 0 K with zero-point motion, and the mean coefficient is the thermal pressure over three times the modulus there.", "Wavevectors q are in the reciprocal axes of the conventional cell.", "The remaining notes are on the crystal's structure and ground state.", "r²SCAN puts Cu's and Ag's filled d levels too high, so such a compound's gap is typically 0.6 to 1.1 eV too narrow, and can close."], "caution": "Some of these results are doubtful; see the notes after them.", "structure": {"cell": {"a": 5.756, "c": 10.391}, "sites": [["Ag", "4a", 0, 0, 0], ["Ga", "4b", 0, 0, 0.5], ["S", "8d", 0.2893, 0.25, 0.125]], "relaxed_in": "r²SCAN", "starting_structure": "a measured one from the Crystallography Open Database"}, "values": {"mean_linear_expansion_at_300_K_1e-6_per_K": 7.3, "expansion_by_axis_at_300_K_1e-6_per_K": {"a": 13.5, "b": 13.5, "c": -5.1}, "thermal_pressure_by_axis_at_300_K_MPa_per_K": {"a": 1.7, "b": 1.7, "c": 1.2}, "compliances_at_0_K_per_TPa": {"S11 + S12": 16.5, "S13": -12.3, "S33": 31.2}, "mean_linear_expansion_by_temperature_1e-6_per_K": {"100 K": 3.0, "200 K": 6.2, "300 K": 7.3, "400 K": 7.8, "500 K": 8.0, "700 K": 8.2, "1000 K": 8.3, "1300 K": null}, "mean_linear_expansion_from_300_to_1000_K_1e-6_per_K": 8.1, "fully_quasi_harmonic_expansion_at_300_K_1e-6_per_K": 7.6, "mean_gruneisen_parameter_at_300_K": 0.84, "mean_frequency_by_third_of_the_modes_cm-1": {"lowest": 58, "middle": 183, "highest": 337}, "gruneisen_parameter_by_third_of_the_modes": {"lowest": -0.1, "middle": 1.4, "highest": 1.4}, "part_of_mean_expansion_by_third_of_the_modes_1e-6_per_K": {"lowest": -0.2, "middle": 4.0, "highest": 3.5}, "thermal_pressure_at_300_K_MPa_per_K": 1.5, "zero_point_swelling_percent_of_volume": 0.49, "volume_at_300_K_Å3_per_atom": 21.71, "density_at_300_K_g_per_cm3": 4.62, "static_bulk_modulus_GPa": 68, "bulk_modulus_at_0_K_GPa": 67, "bulk_modulus_at_300_K_GPa": 66, "heat_capacity_at_constant_pressure_at_300_K_J_per_K_mol_atoms": 22.9, "specific_heat_at_300_K_J_per_g_K": 0.378, "calculated_wavevectors": [{"at": "q = (1/4, 0, 1/4)", "percent_of_zone": 25.0, "modes_as_cm-1_and_gruneisen_parameter": [[26, -2.1], [35, -1.7], [39, -1.6], [46, -0.7], [56, 1.3], [62, 1.4], [80, 0.8], [95, 0.8], [97, 1.2], [150, 1.1], [157, 0.9], [178, 0.74], [201, 1.63], [220, 1.75], [224, 1.62], [237, 1.53], [286, 1.48], [313, 1.37], [324, 1.42], [334, 1.29], [352, 1.42], [357, 1.5], [360, 1.21], [375, 1.25]]}, {"at": "q = (1/4, 0, 3/4)", "percent_of_zone": 25.0, "modes_as_cm-1_and_gruneisen_parameter": [[36, -1.6], [43, -0.8], [45, -0.2], [52, 0.2], [58, 0.6], [59, 1.1], [87, 0.2], [94, 0.1], [121, 0.8], [149, 1.2], [159, 1.3], [165, 0.9], [199, 1.84], [215, 1.89], [224, 1.46], [234, 1.55], [294, 1.46], [311, 1.39], [325, 1.36], [333, 1.27], [350, 1.47], [353, 1.51], [366, 1.19], [373, 1.2]]}, {"at": "q = (1/2, 1/4, 1/4)", "percent_of_zone": 50.0, "modes_as_cm-1_and_gruneisen_parameter": [[39, -1.1], [41, -1.1], [46, -0.1], [52, 0.2], [57, 0.8], [62, 0.9], [87, 0.1], [95, 0.4], [124, 1.1], [139, 1.2], [162, 1.1], [170, 1.04], [200, 1.75], [216, 1.65], [227, 1.54], [232, 1.59], [288, 1.5], [306, 1.38], [327, 1.42], [337, 1.31], [348, 1.41], [354, 1.46], [365, 1.23], [369, 1.28]]}]}, "measured": ["The measured bulk modulus is 60 ± 8 GPa, by high-pressure x-ray diffraction (Werner et al., Physical Review B, 1981).", "Measured: bulk modulus 60 GPa (isothermal, static compression).", "Measured: density 4.69 g/cm³ (single crystal, 298 K, X-ray diffraction).", "Measured: density 4.72 g/cm³ (chalcopyrite, X-ray).", "Measured: density 4.58 g/cm³.", "Measured: heat capacity 97.6 J/(mol K) (292 K).", "Measured: heat capacity 97.6 J/(mol K), or 24.4 J/(K·mol of atoms) (292 K).", "Measured: heat capacity 24.4 J/(K·mol of atoms) (292 K).", "Measured: linear thermal expansion coefficient 3.33 10⁻⁶/K (chalcopyrite, 301 K, average over axes, X-ray powder diffraction).", "Measured: linear thermal expansion coefficient 17.3 10⁻⁶/K (in the basal plane, 298 to 773 K).", "Measured: linear thermal expansion coefficient -15.2 10⁻⁶/K (along c, 298 to 773 K).", "Measured: linear thermal expansion coefficient -18.7 10⁻⁶/K (single crystal, along c).", "Measured: linear thermal expansion coefficient 12.7 10⁻⁶/K (in the basal plane, 298 to 523 K).", "Measured: linear thermal expansion coefficient -7.76 10⁻⁶/K (chalcopyrite, along c, 301 K, X-ray powder diffraction).", "Measured: volume 21.30 Å³/atom (diffraction).", "Measured: volume 21.15 Å³/atom (diffraction)."], "ground_state": {"method": "r²SCAN", "program": "dft", "energy_above_hull_meV_per_atom": 0, "magnetic_order": "none"}, "notes_on_the_results": {"notes": ["As a check, a set that samples the zone more coarsely (3 special wavevectors, in supercells of up to 16 atoms) gives a mean coefficient of 7.0 × 10⁻⁶/K and a mean Grüneisen parameter of 0.80, both at 300 K. Along an axis the two sets' coefficients differ by up to 0.7 × 10⁻⁶/K. Both sets were chosen by the learned potentials PET-OMAD and PET-MAD, which give 8.9 and 6.0 × 10⁻⁶/K for the mean coefficient at 300 K, on structures that the potentials relaxed and DFT didn't.", "By 1300 K its length along an axis has changed by over 1.7%, beyond which this first-order theory isn't trusted. At face value, and if the crystal stays solid, its mean coefficient is 8.4 × 10⁻⁶/K at 1300 K, which isn't counted as a result.", "In the coarser set of wavevectors, the Grüneisen parameters of the groups of modes differ by up to 0.10, and their mean frequencies by up to 2%.", "Modes with a negative Grüneisen parameter cancel 15% of what the rest adds to the mean coefficient. In the coarser set that share is 19%.", "In DFT the crystal has no imaginary mode at the wavevectors that were calculated for these numbers, near the volume that zero-point motion gives it. It is stable throughout the zone in the learned potentials PET-OMAD, PET-MAD and PET-OMat, on structures that the potentials relaxed and DFT didn't.", "A separate calculation of its harmonic spectrum, by frozen waves, found no imaginary mode at its own wavevectors."]}, "run_times": {"this_property": ["The learned potential PET-OMAD, relaxation, and quasi-harmonic phonons in supercells (8-atom unit cell): 2.0 min on 4 vCPUs (AMD EPYC).", "The learned potential PET-MAD, relaxation, and quasi-harmonic phonons in supercells (8-atom unit cell): 2.6 min on 4 vCPUs (AMD EPYC).", "The learned potential PET-OMat, relaxation, and quasi-harmonic phonons in supercells (8-atom unit cell): 1.9 min on 4 vCPUs (AMD EPYC).", "r²SCAN single point, 12 runs (8 atoms, 147 k-points): 9 to 12 s each on 4 vCPUs (AMD EPYC), summing to 2.1 min.", "r²SCAN single point, 92 runs (16 atoms): from 9 s (64 k-points) to 18 s (80 k-points) on 16 vCPUs (AMD EPYC), summing to 20 min.", "r²SCAN single point, 196 runs (32 atoms, 40 k-points): 84 s to 7.3 min each on 4 vCPUs (Intel Xeon), summing to 12 h.", "Together these used 54 vCPU-hours."]}}